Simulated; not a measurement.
{"formula": "CuMn4O8", "space_group": "C2/m", "property": "refractive index and optical absorption", "method": {"name": "r²SCAN+U by independent particles, moved to HSE06's gap, without excitons, local fields, phonons or spin–orbit coupling", "program": "dft", "known_error": "We have no test on magnets, and in our tests on 54 other crystals with direct gaps over 1.2 eV, it missed the refractive index measured below the gap by 3% on average."}, "notes": ["The onsets share the error of HSE06's gap. In our tests on 44 magnetic insulators of 3d metals, HSE06 missed the measured gap, mostly an edge of absorption, by 0.7 eV on average, and was usually too wide.", "The remaining notes are on the crystal's structure and ground state.", "r²SCAN binds monovalent Cu in oxides too weakly against divalent Cu and the metal, by about 0.1 eV for each Cu atom in our test against measurement. So it makes Cu₂O unstable against CuO and Cu, though the real one is stable.", "r²SCAN+U can choose the wrong magnetic order, or give one to a crystal that really has none."], "caution": "Some of these results are doubtful; see the notes after them.", "structure": {"cell": {"a": 9.96, "b": 5.67, "c": 7.147, "beta": 131.35}, "sites": [["Cu", "2a", 0, 0, 0], ["Mn", "4h", 0, 0.2494, 0.5], ["Mn", "4i", 0.2642, 0, 0.9917], ["O", "4i", 0.1747, 0, 0.6652], ["O", "4i", 0.332, 0, 0.3173], ["O", "8j", 0.0844, 0.2278, 0.8887]], "relaxed_in": "r²SCAN+U (U = 1.7 eV on Mn)", "starting_structure": "a calculated one from the Alexandria database"}, "values": {"refractive_index_at_long_wavelengths": 2.29, "electronic_permittivity": 5.25, "refractive_index_at_589_nm": 2.43, "refractive_index_at_589_nm_by_polarisation": {"at 8° from a": 2.3, "nearly perpendicular to the ab plane": 2.43, "along b": 2.56}, "birefringence_at_long_wavelengths": 0.249, "birefringence_at_589_nm": 0.264, "abbe_number": null, "onset_of_direct_absorption_at_1_per_μm_eV": 2.95, "onset_above_band_gap_eV": 0.48, "onset_of_direct_absorption_at_10_per_μm_eV": 3.35, "direct_absorption_at_589_nm_per_μm": 0, "efficiency_of_an_ideal_solar_cell_0.5_μm_thick_by_direct_absorption_percent": 5.4}, "ground_state": {"method": "r²SCAN+U", "program": "dft", "energy_above_hull_meV_per_atom": 53, "magnetic_order": "ferrimagnetic"}, "notes_on_the_results": {"notes": ["Every transition is moved up by 1.85 eV, which makes the least direct gap 2.61 eV, as in HSE06. The band gap in HSE06 is 2.47 eV, and without phonons nothing is absorbed between the two.", "The transition across r²SCAN+U's least direct gap, at Γ, is forbidden or nearly so: its Kane energy 2|p|²/m is under 0.01 eV. The first transition at that point whose mean Kane energy is 1 eV or more lies 2.99 eV higher.", "Direct absorption that is under 1 per μm, but can still matter in a thick piece, begins at the least direct gap of 2.61 eV.", "Some polarisation reaches 1 per μm at 2.82 eV, and at 3.27 eV all of them do, a spread of 0.44 eV. The first polarisation lies along b and the last nearly perpendicular to the bc plane, 90° apart.", "Up to 10 eV, the mean ε₂, smoothed by 0.1 eV, has peaks of 3.2 at 3.6 eV, 6.6 at 4.9 eV and 6.3 at 6.0 eV.", "The mean index rises by 0.1413 from 656 to 486 nm, for an Abbe number of 10.2, which doesn't count, since the crystal absorbs at or near those wavelengths.", "Sunlight (AM1.5G) offers 6.5 mA/cm² above the band gap of 2.47 eV, of which a film 500 nm thick on a mirror, with no reflection at its front, absorbs 2.7 by direct transitions. With only the radiative loss of a perfect absorber with that gap, a film's efficiency would be 5.4%. That is as uncertain as the absorption near the edge.", "The shift exceeds the gap that it corrects, so the strength of the absorption near the edge is uncertain. Where that absorption is strong, the index is uncertain too, even at long wavelengths. In a magnet one shift for all transitions is crude, and those within an ion's own shell, which colour many such crystals, are missing.", "The remaining notes are on the crystal's structure and ground state.", "The crystal lies 53 meV per atom above another structure of this formula, one from our own calculations in space group Pmn2_1.", "The crystal has moments on Cu, which has no U, and in our tests on such compounds the gap in r²SCAN+U was typically a third of HSE06's."]}, "run_times": {"this_property": ["HSE06 single point with band energies (13 atoms, 45 k-points, bands at 5 k-points, spin-polarised): 26 s on 16 vCPUs (AMD EPYC).", "r²SCAN+U single point with independent-particle optics (13 atoms, 256 k-points, 128-point k-mesh for the optics, 126 bands, k·p interpolation between the k-points, spin-polarised): 47 s on 16 vCPUs (AMD EPYC).", "r²SCAN+U single point with independent-particle optics (13 atoms, 256 k-points, 1 k-point for the optics, 37 empty bands, spin-polarised): 37 s on 16 vCPUs (AMD EPYC).", "Together these used 29 vCPU-minutes."]}}